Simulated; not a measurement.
{"formula": "CuInTe2", "space_group": "I-42d", "property": "point defect", "of": {"defect": "In on Cu's site"}, "method": {"name": "r²SCAN+rVV10 supercell at one k-point, searched from several starting structures in PBEsol, corrected for its size, and set against HSE06's band edges", "program": "VASP 6.6.1, with our DFT code for the band edges and the permittivity, and pydefect 0.10.1 for the correction", "known_error": "This sort of defect wasn't checked systematically, but donors' levels deeper than 0.1 eV were 0.4 eV from measured ones on average, and anion vacancies' 0.6 eV; formation energies were 0.5 eV off for Schottky and Frenkel pairs, nearly all in halides, and a like calculation of neutral oxygen vacancies was 0.8 eV off."}, "notes": ["Charges from +2 to 0 were calculated, in a supercell of 48 atoms whose images lie 11.6 Å apart. There, at one mean-value k-point, away from Γ, VASP relaxed eight defect structures with PBEsol, and then, with r²SCAN+rVV10, the best at each charge that the defect held. A relaxation stops, often at its first step in the second functional, once it is predicted to gain under 4 meV more in the first or 8 meV in the second, and that gain is counted. One that runs out of steps may have up to 50 meV left. The size correction (after Kumagai and Oba) uses a static permittivity of 12.0 to 12.4 by axis, from our DFT code's perturbation theory with r²SCAN. That functional gives this crystal a direct gap of only 0.48 eV, so the permittivity is a rough one, from a coarse k-mesh that avoids the points of high symmetry.", "Only the nearest neighbours are listed, so longer bonds may be left out.", "The remaining notes are on the crystal's structure and ground state.", "The ground state's two gaps alone don't show whether spin–orbit coupling has inverted the bands.", "r²SCAN+rVV10 puts Cu's and Ag's filled d levels too high, so such a compound's gap is typically 0.6 to 1.1 eV too narrow, and can close.", "With spin–orbit coupling a gap in r²SCAN+rVV10 is usually too narrow, unless the bands are inverted, so it needn't be nearer the real one than the gap without."], "caution": "Some of these results are doubtful; see the notes after them.", "structure": {"cell": {"a": 6.197, "c": 12.416}, "sites": [["Cu", "4a", 0, 0, 0], ["In", "4b", 0, 0, 0.5], ["Te", "8d", 0.2157, 0.25, 0.125]], "relaxed_in": "r²SCAN+rVV10", "starting_structure": "a measured one from the Crystallography Open Database"}, "values": {"host_band_gap_eV": 1.02, "stable_charges": [2, 0], "further_charges_may_be_stable": true, "transition_levels": [{"charges": "+2/0", "above_valence_band_eV": 0.77, "below_conduction_band_eV": 0.25}], "formation_energy_with_fermi_level_at_valence_band_top_eV": {"+2": 0.04, "0": 1.59}, "formation_energy_with_fermi_level_in_mid_gap_eV": 1.07, "growth_for_these_energies": {"favours_the_defect": "most", "chemical_potentials_from_elements_at_0_K_eV": {"In": -0.42, "Cu": 0.0}, "in_equilibrium_with": ["solid InTe (structure by analogy)"]}, "opposite_growth": {"chemical_potentials_from_elements_at_0_K_eV": {"In": -1.19, "Cu": -0.14}, "in_equilibrium_with": ["solid CuTe from the Materials Project"], "adds_to_formation_energy_eV": 0.63}}, "ground_state": {"method": "r²SCAN+rVV10", "program": "our DFT code", "energy_above_hull_meV_per_atom": 0, "magnetic_order": "none"}, "notes_on_the_results": {"notes": ["Aligned by the mean electrostatic potential, HSE06's valence-band top lies 0.39 eV below r²SCAN+rVV10's, and its conduction-band bottom 0.16 eV above r²SCAN+rVV10's, whose gap is 0.47 eV with the supercell's settings. These values leave out spin–orbit coupling, which narrows the ground state's gap by 0.18 eV. Unless it is said below, a deep level stays put while those edges move, so its depth changes by that edge's shift.", "The level (+2/0) takes more than one electron at once (negative U), and there the charge +1 lies 0.22 eV higher by a hydrogen-like estimate.", "At a charge of +2, it has 4 Te at 2.78 Å, where Cu had 4 Te at 2.57 Å. At a charge of 0, it has 3 Te at 2.90 to 3.02 Å, 2 In at 3.06 to 3.26 Å and 1 Cu at 3.19 Å, where Cu had 4 Te at 2.57 Å, and lies 1.8 Å off the site.", "No run was made at a negative charge, since the search stops where PBEsol shows no level of the defect's own for more electrons, so such a state isn't ruled out."]}, "run_times": {"this_property": ["Our DFT code, r²SCAN single point, 2 runs (8 atoms): 7 s (36 k-points) and 10 s (144 k-points) on 4 vCPUs (AMD EPYC).", "Our DFT code, r²SCAN single point with band energies, 3 runs (8 atoms): from 9 s (75 k-points, bands at 4 k-points) to 18 s (5×5×5 k-mesh, bands at 61 k-points) on 4 vCPUs (AMD EPYC), summing to 38 s.", "Our DFT code, HSE06 single point with band energies (8 atoms, 75 k-points, bands at 1 k-point): 62 s on 16 vCPUs (AMD EPYC).", "Our DFT code, r²SCAN DFPT permittivity and Born charges with their ground state (8 atoms, 32 k-points): 6.4 min on 4 vCPUs (AMD EPYC).", "Our DFT code, r²SCAN DFPT Γ-point phonons with their ground state (8 atoms, 32 k-points): 18 min on 4 vCPUs (AMD EPYC).", "pydefect, finite-size charge corrections, 6 runs: 2 s each on 4 vCPUs (AMD EPYC), summing to 12 s.", "Its runs, timed or not, include those on the perfect crystal, and any on an element, but not those behind its hull of competing phases."]}}